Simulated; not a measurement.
{"formula": "SrCO3", "space_group": "Pnma", "property": "Seebeck coefficient against doping and temperature", "of": {"carriers": "electrons"}, "method": {"name": "Boltzmann equation at a constant relaxation time, on HSE06's bands with spin–orbit coupling, as our own script fitted them to its levels and r²SCAN's", "program": "The DFT code and BoltzTraP2 26.3.1", "known_error": "In our only tests with gaps over 1 eV in r²SCAN, on three oxides and TiCoSb, whose gaps reach 2.2 eV, it fell short of all 14 measured coefficients, typically by a third. Our checks add no k-points between the lines that a note describes, so a value can occasionally be off by several times what they show, above all where many bands cross near an edge, as in a supercell."}, "notes": ["Each mass is that of one parabolic band with as many electrons and the same conductivity or Seebeck coefficient.", "The values without an axis are for grains of all orientations side by side.", "While one sign of carrier conducts, the coefficient depends on how the relaxation time changes with energy, and not on its length. The second set of values has scattering in proportion to the density of states, which in doped crystals missed measurements by more, nearly always falling short, and sometimes had the wrong sign.", "The highest power factor is sought among the dopings of 10¹⁷ to 10²¹ per cm³ that give the coefficient the carriers' own sign, and leave the Fermi level within 0.5 eV of the gap.", "Doping only moves the Fermi level in the static crystal's bands, which is crude at 10²¹ per cm³. Phonon drag and polarons are left out, and whether the crystal can be so doped or so heated isn't calculated.", "The remaining notes are on the crystal's structure and ground state.", "The gap in r²SCAN is typically 20 to 30% too narrow, by our tests."], "structure": {"cell": {"a": 5.987, "b": 5.114, "c": 8.434}, "sites": [["Sr", "4c", 0.2434, 0.25, 0.0837], ["C", "4c", 0.087, 0.25, 0.7416], ["O", "4c", 0.0963, 0.25, 0.5894], ["O", "8d", 0.0876, 0.0321, 0.8183]], "relaxed_in": "r²SCAN", "starting_structure": "a measured one from the Crystallography Open Database"}, "values": {"net_doping_per_cm3": [1e+18, 1e+19, 1e+20, 1e+21], "seebeck_coefficient_microvolt_per_K": {"300 K": [-488, -293, -120, -32], "600 K": [-580, -382, -194, -60], "900 K": [-634, -436, -244, -87]}, "seebeck_coefficient_with_scattering_by_density_of_states_microvolt_per_K": {"300 K": [-442, -248, -84, -13], "600 K": [-529, -332, -147, -24], "900 K": [-579, -381, -190, -38]}, "seebeck_coefficient_by_axis_microvolt_per_K": {"a": {"300 K": [-490, -294, -121, -34], "600 K": [-583, -386, -198, -66], "900 K": [-640, -442, -250, -97]}, "b": {"300 K": [-488, -293, -119, -29], "600 K": [-579, -381, -193, -58], "900 K": [-632, -434, -242, -85]}, "c": {"300 K": [-487, -292, -118, -31], "600 K": [-577, -379, -191, null], "900 K": [-629, -431, -238, null]}}, "conductivity_over_relaxation_time_1e18_per_ohm_m_s": {"300 K": [0.028, 0.28, 2.8, 23], "600 K": [0.027, 0.27, 2.6, 22], "900 K": [0.025, 0.25, 2.5, 21]}, "conductivity_over_relaxation_time_by_axis_1e18_per_ohm_m_s": {"a": {"300 K": [0.028, 0.28, 2.8, 25], "600 K": [0.027, 0.27, 2.7, 25], "900 K": [0.027, 0.27, 2.6, 24]}, "b": {"300 K": [0.028, 0.28, 2.7, 22], "600 K": [0.027, 0.27, 2.6, 21], "900 K": [0.025, 0.25, 2.4, 20]}, "c": {"300 K": [0.029, 0.29, 2.8, 21], "600 K": [0.027, 0.27, 2.6, 21], "900 K": [0.025, 0.25, 2.4, 19]}}, "fermi_level_above_the_conduction_band_bottom_eV": {"300 K": [-0.08, -0.02, 0.07, 0.33], "600 K": [-0.22, -0.1, 0.04, 0.33], "900 K": [-0.38, -0.2, 0.0, 0.31]}, "conductivity_mass_in_electron_masses": {"300 K": [0.99, 0.99, 1.0, 1.2], "600 K": [1.0, 1.0, 1.1, 1.3], "900 K": [1.1, 1.1, 1.1, 1.3]}, "seebeck_mass_in_electron_masses": {"300 K": [0.96, 0.96, 0.97, 1.1], "600 K": [0.97, 0.98, 0.98, 1.0], "900 K": [0.99, 0.99, 1.0, 1.0]}, "highest_power_factor_over_relaxation_time_1e10_W_per_m_K2_s": {"300 K": 4.0, "600 K": 11, "900 K": 19}, "doping_at_that_power_factor_per_cm3": {"300 K": 8e+19, "600 K": 2e+20, "900 K": 4e+20}, "seebeck_coefficient_at_that_power_factor_microvolt_per_K": {"300 K": -134, "600 K": -137, "900 K": -144}, "gap_of_these_bands_eV": 6.44}, "ground_state": {"method": "r²SCAN", "program": "dft", "energy_above_hull_meV_per_atom": 0, "magnetic_order": "none"}, "notes_on_the_results": {"notes": ["The bands are r²SCAN's, corrected by a fit to HSE06's own levels at 38 k-points. Near the edges the fit misses a point that is left out of it by about 3 meV, on average.", "The bands have a gap of 6.44 eV, against a gap of 5.14 eV in r²SCAN with spin–orbit coupling.", "Within 0.3 eV of their bottom, the conduction bands have minima at Γ (one valley).", "The sums count the calculated bands' states within 1.2 eV of the band edges, with BoltzTraP2's limit on the Fermi function's argument (fd._FD_XMAX) set to 60. For the second set, our script finds the mean squared velocity at each energy in bins of 0.005 meV, on up to eight randomly shifted k-meshes.", "BoltzTraP2 interpolated the bands from 279 k-points that symmetry leaves distinct, and misses further points near the edges by about 1 meV. The crystal's lattice planes lie up to 8.4 Å apart, so each k-point near a band edge was put on a line of 16 across the zone, at right angles to those planes. As a check, the sums were repeated with lines of half as many, and with a Fourier series that is smoother from one line to the next, each time with other random shifts. That changes the given tables of Seebeck coefficients and conductivities by 4% or less, with a coefficient's size taken as at least 86 μV/K and at most 500. Any that it changes by over 5%, or doesn't give, is null, as is an axis's coefficient wherever its conductivity is. So is any mass or power factor that rests on one, or itself changes by over 10%, or whose best doping isn't settled."]}, "run_times": {"this_property": ["r²SCAN+SOC single point with band energies, 6 runs (20 atoms, 36 k-points): from 8 s (bands at 6 k-points) to 68 s (bands at 90 k-points) on 16 vCPUs, summing to 3.0 min.", "Gaussian-process model of a hybrid's correction to the bands, 3 runs: 1 s each on 4 vCPUs (Intel Xeon), summing to 3 s.", "HSE06+SOC single point with band energies, 2 runs (20 atoms, 18 k-points, light settings): 3.2 min (bands at 18 k-points) and 3.8 min (bands at 12 k-points) on 16 vCPUs (AMD EPYC).", "BoltzTraP2, band interpolation and Boltzmann transport, 3 runs (20 atoms, 12 bands): from 21 s (145 irreducible k-points) to 26 s (279 irreducible k-points) on 4 vCPUs (AMD EPYC), summing to 71 s.", "BoltzTraP2, band interpolation and search for valleys (20 atoms, 12 bands, 105 irreducible k-points): 3 s on 4 vCPUs (AMD EPYC).", "Together these used 2.8 vCPU-hours."]}}